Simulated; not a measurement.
{"formula": "BiNbO4", "space_group": "Pnna", "property": "the electronic and static permittivities, Born charges and optical vibrations at Γ", "method": {"name": "the dielectric response, starting from the crystal as relaxed in PBE", "program": "our DFT code", "run_in": "PBE", "as_run": ["Our DFT code calculated the response to a field and the vibrations at Γ by perturbation theory in PBE, for the relaxed crystal."], "by_quantity": ["birefringence: PBE, of the electrons alone, at long wavelengths; in size", "refractive index: PBE, of the electrons alone, at long wavelengths"], "in_general": "Perturbation theory gives the electronic permittivity and, except in most magnets, the Born charges. Where it can't take the ground state's functional, another stands in. Harmonic vibrations give the ions' part. Against measurements, r²SCAN's electronic permittivity was typically 5% off (HSE06's 2%), at worst 31% high or 66% low, and the top frequency 3%. Across 120 crystals, r²SCAN's static permittivity was typically 4% off below 20, and 21% above. Our DFT code gives the electrons' response and force constants. A repeat uses VASP. Our own scripts take slopes where runs give only forces or Berry phases, impose symmetry and sum rules, find the modes, and apply Gonze and Lee's formulas."}, "notes": ["Our DFT code calculated the response to a field and the vibrations at Γ by perturbation theory in PBE, for the relaxed crystal."], "values": {"electronic_permittivity": 5.9, "static_permittivity": 51.7, "refractive_index": 2.429, "birefringence": 0.109, "lowest_optical_vibration_at_Γ_in_cm⁻¹": 32, "highest_vibration_at_Γ_without_the_longitudinal_shift_in_cm⁻¹": 846, "highest_vibration_at_Γ_with_the_longitudinal_shift_in_cm⁻¹": 846}, "structure": {"cell": {"a": 5.806, "b": 11.807, "c": 5.076}, "sites": [["Bi", "4c", 0.25, 0, 0.2142], ["Nb", "4d", 0.6503, 0.25, 0.25], ["O", "8e", 0.0805, 0.0988, 0.9113], ["O", "8e", 0.148, 0.6951, 0.0031]], "relaxed_in": "PBE", "starting_structure": "a measured one from the Crystallography Open Database"}, "notes_on_the_results": {"notes": ["Electronic permittivity ε∞, with the ions held: 5.66 along a, 6.19 along b and 5.85 along c, with a mean of 5.90. Well below the gap and above the vibrations, the mean gives a refractive index of 2.429, and the birefringence is 0.109.", "Born charges in e, as means over directions: Bi +4.45 (principal values +3.87, +4.28 and +5.19), Nb +7.05 (principal values +6.28, +7.22 and +7.64), O1 −2.87 (principal values −4.80, −2.83 and −0.97), O2 −2.88 (principal values −5.42, −2.04 and −1.17).", "Static permittivity, with the ions free and the cell held: 21.5 along a, 107 along b and 26.6 along c, with a mean of 51.7. Of the 45.8 that the ions add to the mean, 12.6 comes from the vibration at 32 cm⁻¹ (kinetic energy 73% Bi and 26% O), 10.5 from that at 96 cm⁻¹ (61% O and 30% Bi) and 6.53 from that at 111 cm⁻¹ (72% O and 23% Bi). The polar vibrations' mean frequency, weighted by what each adds and taken over inverse squares, is 56 cm⁻¹.", "Optical vibrations at Γ, without the longitudinal shift, run from 32 to 846 cm⁻¹, and number 69. The lowest one's kinetic energy is 73% Bi and 26% O, and the highest one's 96% O. With the field that a long polar wave brings, the polar vibrations reach 759 cm⁻¹ at most, so the highest frequency is still the 846 of one that isn't polar."]}, "run_times": {"this_calculation": ["Our DFT code, PBE DFPT Γ-point phonons, permittivity and Born charges with their ground state (24 atoms, 24 k-points, 6×6×6 k-mesh for the field's response in a reduced basis): 3.7 min on 16 vCPUs (AMD EPYC)."]}}